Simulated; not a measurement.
{"formula": "Sr3CaHf4O12", "space_group": "Pm", "property": "point defect", "of": {"defect": "Hf on Ca's site"}, "method": {"name": "r²SCAN supercell at one k-point, searched from several starting structures in PBEsol, relaxed in VASP, given its energies by single points in our DFT code, corrected for its size, and set against HSE06's band edges", "program": "VASP 6.6.1 for the supercells' structures, with our DFT code for their energies, our DFT code for the band edges and the permittivity, and pydefect 0.10.1 for the correction", "known_error": "This sort of defect wasn't checked systematically, but donors' levels deeper than 0.1 eV were 0.4 eV from measured ones on average, and anion vacancies' 0.6 eV; formation energies were 0.5 eV off for Schottky and Frenkel pairs, nearly all in halides, and a like calculation of neutral oxygen vacancies was 0.8 eV off. All those tests but the oxygen vacancies' had VASP's energies for the supercells, and not our DFT code's. The cells weren't relaxed again in our DFT code, which would usually change the energies only slightly. A capture's relaxation and emission peak are more sensitive to that."}, "notes": ["Charges from +2 to −4 were calculated, in a supercell of 80 atoms whose images lie 11.4 Å apart. There, at one mean-value k-point, away from Γ, VASP relaxed 27 defect structures with PBEsol, and then, with r²SCAN, the best at each charge that the defect held. A relaxation stops, often at its first step in the second functional, once it is predicted to gain under 4 meV more in the first or 8 meV in the second, and that gain is counted. One that runs out of steps may have up to 50 meV left. The size correction (after Kumagai and Oba) uses a static permittivity of 26 to 33 by axis.", "The remaining notes are on the crystal's structure and ground state.", "The gap in r²SCAN is typically 20 to 30% too narrow, by our tests."], "caution": "Some of these results are doubtful; see the notes after them.", "values": {"host_band_gap_eV": 5.91, "stable_charges": [2, 1, 0, -1, -2], "transition_levels": [{"charges": "+2/+1", "above_valence_band_eV": 5.2, "below_conduction_band_eV": 0.71, "kind": "electron localised at the defect"}, {"charges": "+1/0", "above_valence_band_eV": null, "below_conduction_band_eV": null}, {"charges": "0/-1", "above_valence_band_eV": 5.51, "below_conduction_band_eV": 0.4}, {"charges": "-1/-2", "above_valence_band_eV": 5.73, "below_conduction_band_eV": 0.18}], "formation_energy_with_fermi_level_at_valence_band_top_eV": {"+2": -7.54, "+1": -2.35, "0": 3.05, "-1": 8.56, "-2": 14.28, "-3": 20.24, "-4": 26.36}, "formation_energy_with_fermi_level_in_mid_gap_eV": -1.64, "growth_for_these_energies": {"favours_the_defect": "most", "chemical_potentials_from_elements_at_0_K_eV": {"Hf": -0.06, "Ca": -1.19}, "in_equilibrium_with": ["the phases into which the crystal would decompose, in its place", "solid CaHfO₃ from the Materials Project", "solid HfO₂ from the Materials Project", "solid Hf₆O (structure by analogy)"]}, "opposite_growth": {"chemical_potentials_from_elements_at_0_K_eV": {"Hf": -9.63, "Ca": -5.34}, "in_equilibrium_with": ["the phases into which the crystal would decompose, in its place", "O₂ gas at 1000 K and 1 bar", "solid CaHfO₃ from the Materials Project", "solid CaO from the Materials Project"], "adds_to_formation_energy_eV": 5.42}, "unpaired_electrons": {"+2": 0, "+1": 1, "0": 0, "-1": 1, "-2": null}, "capture_of_a_carrier": {"charge_before": 1, "captures": "hole", "zero_phonon_line_eV": 5.2, "relaxation_energy_eV": 1.25, "mean_phonon_energy_meV": 54, "huang_rhys_factor": 23.0, "classical_barrier_to_nonradiative_capture_eV": 3.11, "emission_peak_if_radiative_eV": 3.94, "emission_width_at_300_K_eV": 0.69}}, "structure": {"cell": {"a": 5.718, "b": 8.121, "c": 5.782, "beta": 90.16}, "sites": [["Sr", "1a", 0, 0, 0], ["Sr", "1a", 0.4846, 0, 0.507], ["Sr", "1b", 0.4981, 0.5, 0.4436], ["Ca", "1b", 0.9856, 0.5, 0.9306], ["Hf", "2c", 0.4928, 0.2525, 0.9738], ["Hf", "2c", 0.9938, 0.2519, 0.4712], ["O", "1a", 0.5635, 0, 0.9655], ["O", "1a", 0.9202, 0, 0.4485], ["O", "1b", 0.0655, 0.5, 0.5124], ["O", "1b", 0.3994, 0.5, 0.9856], ["O", "2c", 0.2092, 0.2093, 0.757], ["O", "2c", 0.2846, 0.2158, 0.2631], ["O", "2c", 0.7085, 0.2872, 0.6882], ["O", "2c", 0.7877, 0.3009, 0.1794]], "relaxed_in": "r²SCAN", "starting_structure": "a calculated one from the Materials Project"}, "ground_state": {"method": "r²SCAN", "program": "our DFT code", "energy_above_hull_meV_per_atom": 8, "magnetic_order": "none"}, "notes_on_the_results": {"notes": ["Aligned by the mean electrostatic potential, HSE06's valence-band top lies 0.75 eV below r²SCAN's, and its conduction-band bottom 0.29 eV above r²SCAN's, whose gap is 4.87 eV with the supercell's settings. These values leave out spin–orbit coupling, which narrows the ground state's gap by 0.09 eV. Unless it is said below, a deep level stays put while those edges move, so its depth changes by that edge's shift.", "The formation energies and levels are from single points in our DFT code with r²SCAN, at the same k-point, on the structures that VASP relaxed: the perfect cell's and the defect's at charges of +2, +1, 0, −1, −2, −3 and −4, and also as the trapped electron distorts it. The elements' energies are our DFT code's too, as the chemical potentials are. The structures, the spins, the orbitals that decide which states count and the relaxation that follows a capture are VASP's. So are r²SCAN's own gap and band edges above, and the energy by which the perfect crystal traps a carrier, which therefore compares only roughly with the energies here.", "At the level (+2/+1) the electron is localised on a single Hf (one with 8 O neighbours). Its energy is taken from the orbital that it fills, in the distorted cell with that orbital empty, since r²SCAN would spread it out, and moves with the conduction-band bottom from r²SCAN to HSE06. The level (+1/0) isn't settled, since if the localised electron comes out too deep, it comes out too near the conduction band. The crossing (+2/0) doesn't depend on that, and lies 5.30 eV above the valence-band top.", "At a charge of +2, it has 8 O at 2.14 to 2.94 Å, where Ca had 8 O at 2.39 to 2.87 Å. At a charge of 0, it has 5 O at 2.11 to 2.36 Å, where Ca had 8 O at 2.39 to 2.87 Å (of which 3 O are now 3.25 to 3.45 Å away), and lies 0.7 Å off the site, and one O atom has moved 0.8 Å away from the defect's site. At a charge of −1, with one unpaired electron and 48% of the atoms' spin on one Hf, it has 5 O at 2.14 to 2.43 Å, where Ca had 8 O at 2.39 to 2.87 Å (of which 3 O are now 3.36 to 3.49 Å away), and lies 0.7 Å off the site, and one O atom has moved 0.8 Å away from the defect's site. At a charge of −2, with two unpaired electrons and 50% of the atoms' spin on one Hf, it has 5 O at 2.26 to 2.39 Å, where Ca had 8 O at 2.39 to 2.87 Å (of which 3 O are now 3.40 to 3.52 Å away), and lies 0.8 Å off the site, and one O atom has moved 0.9 Å away from the defect's site. At a charge of +1 the defect has the localised electron. 69% of its orbital is on one Hf, with 7% on another Hf nearby. The first Hf's 8 bonds to O, of 2.14 to 2.94 Å, change by between −0.18 and +0.38 Å.", "These energies put the crystal 8 meV per atom above its competing phases of other formulas, which is within the functional's error, so it is taken as level with them, which narrows the chemical potentials' range or fixes them.", "At a charge of +1 the defect can capture a hole from the valence-band top, which frees 5.20 eV. The atoms then move, by 3.1 amu^½ Å in mass-weighted distance, and give 1.25 eV to phonons, so the emission peaks at 3.94 eV. Of that relaxation, 0.40 eV is the correction for the cell's size, mostly for the ions' polarisation beyond it. The motion and its forces are only those within the cell. By the forces that set off that motion, the phonons' mean energy is 54 meV, and so the Huang–Rhys factor is 23. That makes the band 0.61 eV wide at half its height in the cold, and 0.69 eV at 300 K. The two states' parabolas cross 3.1 eV up, which is the classical barrier to capture without light. Any error in HSE06's gap passes into these energies. Stiff modes rule the phonons' mean energy, so the Huang–Rhys factor is a lower bound. This isn't the light of a transition within Hf's own d or f shells, which wasn't calculated. The hole is taken from its band's edge, though by this method it first traps itself in this crystal, by 0.63 eV, which would lower the zero-phonon line by as much. In our tests in GaN, this method's emission peaks were 0.15 to 0.9 eV too low.", "Where Hf has a partly filled d or f shell, its levels are less sure, since r²SCAN misplaces such a shell. The spin isn't settled, since with no unpaired electrons the charge of −2 lies only about 0.02 eV higher than with two. That near the conduction-band bottom, and at so high a charge, (−1/−2) may not lie in the gap at all, given the error of the correction for the cell's size.", "These numbers aren't settled, and are only for information. Counted from the valence-band top, the runs put the level (+1/0) at 5.40 eV.", "O₂ is taken as no richer than at 1000 K and 1 bar, and all else is at 0 K. With the Fermi level less than 3.77 eV above the valence-band top its energy is below zero, so it would form until it had pushed the Fermi level back.", "At a charge of −3 and −4, where it isn't stable, the last carriers may be the band's own, which only so small a cell holds near the defect. The level (−1/−2) lies inside r²SCAN's own conduction band, and would leave the gap if it moved with that edge to HSE06's. The charges +1, 0 and −1 are stable by 0.11 eV at most, which is within this method's error, so they may not all be stable. Each charge's spin was chosen at a k-point that splits degenerate levels, and in PBEsol unless another came close there, so a higher one may be the true one. Only the nearest neighbours are listed, so longer bonds may be left out. HSE06 often makes so wide a gap too narrow, by a few tenths of an eV or, in the widest, by over 2 eV, so levels may lie further from one edge or both than is given, and one just inside the true gap may be missed. The edges' error also passes into the formation energies of charged states, and of those with a shallow or localised carrier."]}, "run_times": {"this_property": ["Our DFT code, r²SCAN single point (20 atoms, 36 k-points): 29 s on 4 vCPUs (Intel Xeon).", "Our DFT code, HSE06 single point with band energies (20 atoms, 24 k-points, bands at 1 k-point): 89 s on 16 vCPUs (Intel Xeon).", "Our DFT code, r²SCAN single point with band energies (20 atoms, 64 k-points, bands at 4 k-points): 43 s on 4 vCPUs (Intel Xeon).", "Our DFT code, r²SCAN DFPT Γ-point phonons, permittivity and Born charges with their ground state (20 atoms, 36 k-points, further k-points of its own for the field's response): 1.8 min on 16 vCPUs (Intel Xeon).", "pydefect, finite-size charge corrections, 38 runs: 1 to 3 s each on 4 vCPUs (AMD EPYC), summing to 74 s.", "Our DFT code, r²SCAN single point, 9 runs (80 atoms, 1 k-point): from 33 s to 3.5 min (spin-polarised, charged cell) on 4 vCPUs (Intel Xeon), summing to 20 min.", "Our DFT code, r²SCAN single point with band energies (20 atoms, 64 k-points, bands at 14 k-points): 35 s on 4 vCPUs (Intel Xeon).", "Its runs, timed or not, include those on the perfect crystal, and any on an element, but not those behind its hull of competing phases."]}}